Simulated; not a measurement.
{"formula": "La2RhGa2", "space_group": "C2/m", "property": "plasma frequency and Fermi velocity", "method": {"name": "r²SCAN", "program": "The DFT code and BoltzTraP2 26.3.1", "known_error": "In our tests on 28 metals, its plasma frequencies missed the measured ones by 13% in the median and were mostly too high, most of all in the magnets Fe and FeSn, at 1.7 and 2.6 times the measured."}, "notes": ["BoltzTraP2 interpolated the bands from 713 irreducible k-points. The sums over the Fermi surface are at 300 K, without spin–orbit coupling. The plasma frequency is Drude's, unscreened. All electrons are taken to have one mean free path λ, which isn't calculated. Correlations that make electrons heavier are left out."], "structure": {"cell": {"a": 11.833, "b": 3.933, "c": 12.041, "beta": 117.91}, "sites": [["La", "4i", 0.0941, 0, 0.3816], ["La", "4i", 0.2789, 0, 0.8563], ["Rh", "4i", 0.4326, 0, 0.1991], ["Ga", "4i", 0.0305, 0, 0.9143], ["Ga", "4i", 0.3811, 0, 0.3903]], "relaxed_in": "r²SCAN", "starting_structure": "a calculated one from the Alexandria database"}, "values": {"plasma_frequency_eV": 2.82, "rms_fermi_velocity_1e5_m_per_s": 3.22, "resistivity_times_mean_free_path_1e-16_ohm_m2": 21.6, "lowest_plasma_frequency_eV": 1.96, "highest_plasma_frequency_eV": 3.95, "resistivity_times_mean_free_path_along_best_axis_1e-16_ohm_m2": 11.7, "resistivity_times_mean_free_path_along_worst_axis_1e-16_ohm_m2": 40.3}, "ground_state": {"method": "r²SCAN", "program": "dft", "energy_above_hull_meV_per_atom": 51, "magnetic_order": "none"}, "notes_on_the_results": {"notes": ["The plasma frequency is 3.95 eV along b, 2.12 at 2° from [10−1] and 1.96 along [101], with a root mean square of 2.82. On their own k-mesh, these sums have 0.73 states per eV and atom at the Fermi level.", "The resistivity times λ is 11.7 × 10⁻¹⁶ Ω m² along b, 34.4 along [10−1] and 40.3 at 2° from [101], with a harmonic mean of 21.6."]}, "run_times": {"this_property": ["r²SCAN single point with band energies, 5 runs (10 atoms, 200 k-points): from 15 s (bands at 96 k-points) to 39 s (bands at 713 k-points) on 16 vCPUs (AMD EPYC), summing to 2.4 min.", "BoltzTraP2, band interpolation and Boltzmann transport, 3 runs (10 atoms): from 3 s (7 bands, 96 irreducible k-points) to 5 s (8 bands, 713 irreducible k-points) on 4 vCPUs (AMD EPYC), summing to 11 s.", "Together these used 39 vCPU-minutes."]}}